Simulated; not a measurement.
{"formula": "Sr2AuGa7", "space_group": "P-4m2", "property": "Bader charges", "method": {"name": "r²SCAN, with Bader's analysis of the density", "program": "our DFT code", "known_error": "In our tests on over 100 crystals, our DFT code's and VASP's mean charges of an element differed by 0.01 e in the median, and by about 0.3 e at most, in perchlorates, where our DFT code's match a calculation with all the electrons."}, "notes": ["Sites are numbered by element in the order of the structure's list, and are given only where an element's atoms differ by 0.05 e or more.", "A Bader charge is not an oxidation state: in a salt it's usually smaller, and in an alloy it also counts how the atoms share the space.", "Our own script averages the atoms' charges, and gives any maximum of the density on a bond between two like atoms of a non-metal or metalloid to those atoms.", "Electrons between the atoms, as in an electride, count as an atom's unless the density has a maximum there.", "The values leave out spin–orbit coupling."], "structure": {"cell": {"a": 4.411, "c": 10.77}, "sites": [["Sr", "2g", 0, 0.5, 0.2494], ["Au", "1a", 0, 0, 0], ["Ga", "1b", 0.5, 0.5, 0], ["Ga", "1c", 0.5, 0.5, 0.5], ["Ga", "1d", 0, 0, 0.5], ["Ga", "2g", 0, 0.5, 0.6325], ["Ga", "2g", 0, 0.5, 0.868]], "relaxed_in": "r²SCAN", "starting_structure": "a calculated one from the Alexandria database"}, "values": {"mean_charges_e": {"Sr": 1.38, "Au": -1.03, "Ga": -0.25}, "charges_of_unlike_sites_e": {"Ga1": -0.1, "Ga2": -0.24, "Ga3": -0.23, "Ga4": -0.45, "Ga5": -0.13}, "mean_basin_volumes_Å3": {"Sr": 19.2, "Au": 26.4, "Ga": 20.7}}, "ground_state": {"method": "r²SCAN", "program": "our DFT code", "energy_above_hull_meV_per_atom": 20, "magnetic_order": "none"}, "notes_on_the_results": {"notes": ["The remaining notes are on the crystal's structure and ground state.", "Another structure of this formula, one built by analogy with a form of Ca₂AuGa₇, in space group P4mm, lies 19 meV per atom below the crystal."]}, "run_times": {"this_property": ["Our DFT code, r²SCAN single point with Bader charges (10 atoms, 432 k-points): 33 s on 4 vCPUs (AMD EPYC)."]}}